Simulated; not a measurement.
{"formula": "AgZn3InS5", "space_group": "P1", "property": "point defect", "of": {"defect": "In vacancy", "site": ["In", "1a", 0.4966, 0.7371, 0.1987]}, "method": {"name": "HSE06 supercell at one k-point, with the atoms held where r²SCAN left them after a search in PBEsol, and corrected for its size", "program": "VASP 6.6.1, with our DFT code for the band gap and the permittivities, and pydefect 0.10.1 for the correction", "known_error": "This sort of defect wasn't checked systematically, but donors' levels deeper than 0.1 eV were 0.3 eV from measured ones on average, and anion vacancies' 0.5 eV; it binds localised holes less deeply than our study in r²SCAN, by up to 2 eV in the widest gaps."}, "notes": ["At a charge of −1 or above, the vacancy's holes can bond the anions around it in many ways. So further starting structures brought those anions together, or moved one towards the empty site. The most promising new structures, if any, were also relaxed in r²SCAN, and count where it finds them clearly lower. A still lower one isn't ruled out.", "Only the nearest neighbours are listed, so longer bonds may be left out.", "The remaining notes are on the crystal's structure and ground state.", "r²SCAN puts Cu's and Ag's filled d levels too high, so such a compound's gap is typically 0.6 to 1.1 eV too narrow, and can close."], "caution": "Some of these results are doubtful; see the notes after them.", "values": {"host_band_gap_eV": 2.41, "stable_charges": null, "transition_levels": [{"charges": "+1/-1", "above_valence_band_eV": 0.97, "below_conduction_band_eV": 1.44}, {"charges": "-1/-3", "above_valence_band_eV": null, "below_conduction_band_eV": null}]}, "structure": {"cell": {"a": 6.433, "b": 6.788, "c": 10.397, "alpha": 70.84, "beta": 89.95, "gamma": 89.91}, "sites": [["Ag", "1a", 0, 0, 0], ["Ag", "1a", 0.498, 0.5224, 0.6046], ["Zn", "1a", 0.0013, 0.1942, 0.5921], ["Zn", "1a", 0.4951, 0.9396, 0.7926], ["Zn", "1a", 0.4966, 0.3366, 0.0077], ["Zn", "1a", 0.496, 0.1272, 0.4069], ["Zn", "1a", 0.9893, 0.3921, 0.2111], ["Zn", "1a", 0.9945, 0.8012, 0.4052], ["In", "1a", 0.4966, 0.7371, 0.1987], ["In", "1a", 0.9962, 0.603, 0.803], ["S", "1a", 0.3585, 0.8151, 0.3969], ["S", "1a", 0.3602, 0.1768, 0.5982], ["S", "1a", 0.3605, 0.3867, 0.2072], ["S", "1a", 0.3802, 0.6019, 0.8181], ["S", "1a", 0.3932, 0.0177, 0.9891], ["S", "1a", 0.8579, 0.9498, 0.785], ["S", "1a", 0.8591, 0.3456, 0.0143], ["S", "1a", 0.8622, 0.1266, 0.4004], ["S", "1a", 0.8807, 0.7168, 0.2165], ["S", "1a", 0.8926, 0.5239, 0.596]], "relaxed_in": "r²SCAN", "starting_structure": "a calculated one from the Materials Project"}, "ground_state": {"method": "r²SCAN", "program": "our DFT code", "energy_above_hull_meV_per_atom": 15, "magnetic_order": "none"}, "notes_on_the_results": {"notes": ["Charges from +3 to −3 were calculated, in a supercell of 80 atoms whose images lie 12.2 Å apart. There, at one mean-value k-point, away from Γ, VASP relaxed 54 defect structures with PBEsol, and then, with r²SCAN, the best at each charge that the defect held. A relaxation stops, often at its first step in the second functional, once it is predicted to gain under 4 meV more in the first or 8 meV in the second, and that gain is counted. One that runs out of steps may have up to 50 meV left. The size correction (after Kumagai and Oba) uses a static permittivity of 8.7 to 9.1 by axis. Of two sites it is on the one that is lowest at a charge of −3, by 0.36 eV in PBEsol. Its other charges were started only there, and on another site its levels may differ.", "VASP then ran HSE06 on eight of the defect's structures and on the perfect cell, with the atoms held. Those are the states that were stable in r²SCAN or might become so, and the hybrid hasn't tested any other charge. The valence-band top is the perfect cell's highest level, moved by r²SCAN's step from its k-point to the true top, and the gap of 2.4 eV is HSE06's by our DFT code.", "A hybrid can put a charge's structures and spins in another order than r²SCAN does, and tends to favour bonds between anions. So any other one that r²SCAN had relaxed was to be repeated too, if by r²SCAN's differences of energy it would come within 0.2 eV of being stable in HSE06, or within 0.8 eV where it has more such bonds than r²SCAN's choice. None came so near.", "The level (+1/−1) lies 0.97 eV above the valence-band top and 1.44 eV below the conduction-band bottom. It takes more than one electron at once (negative U), and there the charge 0 lies 0.33 eV higher.", "At a charge of −3, its 4 nearest S (at first 2.45 to 2.51 Å away) move about 0.15 Å inwards. At a charge of −1, one S atom nearby moves 1.1 Å towards the site, and then has 1 S at 2.11 Å, 1 Zn at 2.33 Å and 1 Ag at 2.51 Å, while one other S atom moves 0.8 Å towards the site. At a charge of +1, one S atom nearby moves 2.2 Å, into the empty site, and then has 2 S at 2.08 to 2.12 Å.", "With self-interaction taken out, the study in r²SCAN traps a hole 1.72 eV from the valence-band top, at a charge of −2. Methods can differ by half an eV or more on such a carrier, even on one structure.", "The study in r²SCAN has these doubts, which the hybrid hasn't tested. With the Fermi level at the conduction-band bottom, Zn on In's site and a distant vacancy of Zn together cost 1.6 eV less, so there this vacancy may turn into such a pair.", "HSE06 often makes so wide a gap too narrow, by a few tenths of an eV or, in the widest, by over 2 eV, so levels may lie further from one edge or both than is given, and one just inside the true gap may be missed.", "Separate calculations, on this crystal or similar ones, suggest that, at a charge of −2 or −3, the vacancy may have a lower structure than this search found, in which an atom of another element has left its own site for the empty one. So the values that this is estimated to change most aren't given, and others may be off by some tenths of an eV. The other values and notes are for the structures that were found, which may persist behind a barrier that wasn't calculated."]}, "run_times": {"this_property": ["Our DFT code, r²SCAN single point (20 atoms, 24 k-points): 15 s on 4 vCPUs (AMD EPYC).", "Our DFT code, HSE06 single point (20 atoms, 24 k-points): 79 s on 32 vCPUs (AMD EPYC).", "Our DFT code, r²SCAN single point with band energies (20 atoms, 54 k-points, bands at 4 k-points): 31 s on 4 vCPUs (AMD EPYC).", "Our DFT code, r²SCAN DFPT Γ-point phonons, permittivity and Born charges with their ground state (20 atoms, 36 k-points, further k-points of its own for the field's response): 11 s on one H100 GPU.", "pydefect, finite-size charge corrections, 73 runs: 1 to 4 s each on 4 vCPUs, summing to 2.6 min.", "Its runs, timed or not, include those on the perfect crystal, and the semilocal search for the defect's structures."]}}